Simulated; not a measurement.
{"formula": "AgP2", "space_group": "P2_1/c", "property": "lattice thermal conductivity", "of": {"temperature_K": 600}, "method": {"name": "the phonons' Boltzmann equation with three-phonon, four-phonon and isotope scattering, and wave-like tunnelling between branches, on forces from r²SCAN", "program": "The DFT code, phono3py 4.13 and FourPhonon 1.3, with our own scripts for the force constants", "known_error": "In our tests near 300 K, some in PBEsol, crystals that were too anharmonic for this method or had imaginary modes came out at 0.3 to 4 times the measured value."}, "notes": ["An element's sites are numbered in the order in which the structure lists them.", "Wavevectors q are in the reciprocal axes of the conventional cell."], "caution": "Some of these results are doubtful; see the notes after them.", "structure": {"cell": {"a": 6.212, "b": 5.083, "c": 7.842, "beta": 113.36}, "sites": [["Ag", "4e", 0.142, 0.0494, 0.4016], ["P", "4e", 0.276, 0.7298, 0.6998], ["P", "4e", 0.4114, 0.0942, 0.0843]], "relaxed_in": "r²SCAN", "starting_structure": "a measured one from the Crystallography Open Database"}, "values": {"conductivity_W_per_m_K": null}, "ground_state": {"method": "r²SCAN", "program": "dft", "energy_above_hull_meV_per_atom": 0, "magnetic_order": "none"}, "notes_on_the_results": {"notes": ["The conductivity isn't settled, since at 600 K the calculated widths of its phonons are on average 8.4% of their frequencies, and we trust this perturbation theory only up to 8%. Without four-phonon scattering, whose calculated rates are unsure once they are so high, the mean width would be 3.9%. The fitted force constants give no imaginary phonon.", "The solution itself came to 0.62 W/(m K), as a mean over directions. That and the figures below may be far off, and count as no values. In our tests, crystals that were too anharmonic mostly came out at 0.4 to 0.9 times their measured conductivities, but CuI at 4 times. The force constants were fitted to the forces in 118 randomly displaced supercells, with Born charges found by perturbation theory with r²SCAN.", "By direction, the solution came to 0.53 W/(m K) along a, 0.59 along b and 0.82 along c, and its principal values are 0.44, 0.59 and 0.83. The lowest lies 6° from the normal to b and c.", "The heat capacity is 2.11 MJ/(m³ K). In displacements as large as classical thermal motion's, the cubic forces are 27% of the harmonic ones. The strongest bonds set that figure, which says little of a loosely held atom. Over all the modes, most of which carry little heat, the phonons' widths are on average 8.4% of their frequencies, and would be 3.9% without four-phonon scattering. Four-phonon collisions make 35% of the scattering of those that carry the heat.", "Half of the heat is carried by phonons below 36 cm⁻¹, and nine tenths below 248, in a spectrum that reaches 473 and whose widest gap runs from 293 to 388. Half is carried by free paths of over 5.5 nm, in modes that hold 0.56% of the heat capacity. Half is carried by phonons that are faster than 2.2 km/s, and half by those that live longer than 2.8 ps. These medians follow whichever modes still carry the heat, so more scattering can raise them.", "By frequency, in steps of 50 cm⁻¹ from zero, the shares of the heat are 62, 5, 8, 13, 2, 3, 0, 1 and 4%, with 2% above 450. By branch, counted from the lowest at each wavevector, the first 6 carry 23, 26, 13, 0, 1 and 1%, and the other 30 together 36%.", "These are the 8 modes with the largest shares of the heat on this mesh of 693 wavevectors, each with its number of equivalent wavevectors, its frequency, speed and lifetime, and their joint share: branch 3 at q = (0, 0, 1/7), ×2, 29 cm⁻¹, 4.1 km/s, 8.7 ps, 3.3%; branch 1 at q = (1/9, 1/11, 0), ×4, 21 cm⁻¹, 2.5 km/s, 13 ps, 3.0%; branch 2 at q = (0, 0, 1/7), ×2, 19 cm⁻¹, 3.4 km/s, 12 ps, 3.0%; branch 3 at q = (1/9, 0, −1/7), ×2, 36 cm⁻¹, 4.2 km/s, 7.0 ps, 2.9%; branch 1 at q = (1/9, 0, −1/7), ×2, 18 cm⁻¹, 3.2 km/s, 12 ps, 2.7%; branch 2 at q = (1/9, 0, 0), ×2, 14 cm⁻¹, 2.8 km/s, 16 ps, 2.7%; branch 3 at q = (0, 1/11, 0), ×2, 27 cm⁻¹, 4.1 km/s, 6.3 ps, 2.2%; branch 2 at q = (0, 1/11, 0), ×2, 19 cm⁻¹, 2.9 km/s, 12 ps, 2.2%. The modes nearest Γ also stand for the longer waves that the mesh misses, so their shares, and those of the lowest frequencies, depend on the mesh. The four-phonon rates are sampled at random, so the lifetime and share of a mode that is scattered mostly that way can be far off.", "It would be 61% higher without four-phonon scattering, the same with one isotope of each element, and the same by relaxation times, which treat every collision as resisting the flow. Tunnelling between modes gives 29% of it, or 0.18 W/(m K), which is left out of the shares of the heat above. Our own correction for the longest sound waves, which phono3py's mesh samples poorly, gives 11% of the conductivity. In grains of 100 nm, whose walls scatter every phonon, it is 0.56 W/(m K), or 90% as much. Of the heat in those grains, tunnelling aside, half is carried below 40 cm⁻¹ and nine tenths below 260, and the lowest three branches carry 58%. With the bulk crystal's tunnelling, the conductivity within such a grain is 0.47 W/(m K) along a, 0.55 along b and 0.75 along c. Tunnelling isn't calculated again for the mean values without four-phonon scattering, with one isotope of each element and in grains, but is held at 0.18 W/(m K).", "By the fitted force constants, the lowest optical mode at Γ is 53 cm⁻¹, with 97% of its kinetic energy on Ag; and the lowest mode of the waves that double the cell, at q = (1/2, 0, 0), is 33 cm⁻¹, moving the atoms mostly along b, with 78% of its kinetic energy on Ag and 22% on P (11% on P2 and 11% on P1). Under 40 cm⁻¹ the fit can be off by tens of cm⁻¹, and can hide a weak instability.", "At 600 K its phonons are strongly damped. Heat then also shifts their frequencies, which is left out, and can change the value by a third or more.", "A separate calculation of its harmonic spectrum, by frozen waves, found no imaginary mode at its own wavevectors.", "The remaining notes are on the crystal's structure and ground state.", "At its size, the gap in r²SCAN is typically 20 to 40% too narrow, by our tests, and can be under half the real one."]}, "run_times": {"this_property": ["Drawing of randomly displaced supercells: 2 s on 4 vCPUs (Intel Xeon).", "r²SCAN single point, 116 runs: from 8 s (36 atoms, 12 k-points) to 32 s (60 atoms, 12 k-points) on 16 vCPUs (AMD EPYC), summing to 27 min.", "r²SCAN single point, 6 runs: from 16 s (36 atoms, 2×2×2 k-mesh) to 25 s (48 atoms, 6 k-points) on 4 vCPUs (AMD EPYC), summing to 2.0 min.", "r²SCAN DFPT permittivity and Born charges with their ground state (12 atoms, 96 k-points, 512-point k-mesh for the density and further k-points of its own for the field's response): 2.4 min on 16 vCPUs (AMD EPYC).", "phono3py and FourPhonon, phonon Boltzmann transport with three-phonon scattering and randomly sampled four-phonon processes, after a fit of force constants to given forces (12 atoms, 693 three-phonon q-points): 5.0 min on 16 vCPUs (AMD EPYC).", "Together these used 9.4 vCPU-hours."]}}